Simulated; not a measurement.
{"formula": "Cs2KLuF6", "space_group": "I4/m", "property": "band gap", "method": {"name": "HSE06, without phonons or spin–orbit coupling, but for the values that name the coupling", "program": "dft"}, "notes": ["The change that spin–orbit coupling makes to the gap is from HSE06 made self-consistent with it.", "The remaining notes are on the crystal's structure and ground state.", "r²SCAN puts Lu's filled 4f levels above fluorine's 2p band, so a fluoride's gap can be too narrow in r²SCAN. In our tests two Lu fluorides' gaps lay 1.2 to 1.3 eV under those with Y in place of Lu, against 0.2 to 0.3 in HSE06."], "values": {"band_gap_eV": 8.52, "gap_type": "direct", "valence_top_at": "Γ", "conduction_bottom_at": "Γ", "least_direct_gap_eV": 8.52, "band_gap_with_spin_orbit_eV": 8.32, "least_direct_gap_with_spin_orbit_eV": 8.32}, "structure": {"cell": {"a": 6.608, "c": 9.403}, "sites": [["Cs", "4d", 0, 0.5, 0.25], ["K", "2a", 0, 0, 0], ["Lu", "2b", 0, 0, 0.5], ["F", "4e", 0, 0, 0.2734], ["F", "8h", 0.2482, 0.2988, 0]], "relaxed_in": "r²SCAN", "starting_structure": "a calculated one from the Alexandria database"}, "ground_state": {"method": "r²SCAN", "program": "dft", "energy_above_hull_meV_per_atom": 0, "band_gap_eV": 6.36, "magnetic_order": "none"}, "notes_on_the_results": {"on_the_method": {"known_error": "In our tests on 19 halides to which it gave over 6 eV, HSE06 was 2 eV narrower than the measured gap on average."}}, "run_times": {"this_property": ["HSE06 single point with band energies (10 atoms, 3×3×3 k-mesh, bands at 4 k-points): 46 s on 16 vCPUs (Intel Xeon).", "r²SCAN+SOC single point with band energies (10 atoms, 3×3×3 k-mesh, with a search for the band edges over many further k-points): 11 s on 16 vCPUs (Intel Xeon).", "HSE06+SOC single point (10 atoms, 3×3×3 k-mesh): 36 s on 16 vCPUs (Intel Xeon).", "Together these used 25 vCPU-minutes."]}}